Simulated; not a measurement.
{"material": "amorphous SiO₂/largely crystalline HfO₂ with an oxide layer of Pm, at 10.9×10¹⁴ cations/cm²", "family": "thinner and thicker dipole layers between amorphous silica and largely crystalline hafnia", "design": {"dopant": "Pm", "codopant": null, "share": 50, "cations": 12}, "added_cations_1e14_per_cm2": {"Pm": 10.88}, "method": "Learned potentials made this structure. NEP89 quenched the two films, and PET-MAD relaxed them, and then, with every mass set to 25 u, melted the middle of the stack at 5000 K, held it at 3200 K for 4.5 ps, cooled it to 1400 K in 9 ps and then to 100 K, and relaxed it. r²SCAN in our DFT code at 500 eV (PAW, Γ point, dipole correction) then relaxed it for up to 12 steps, towards 0.12 eV/Å. Atoms tagged 0 stayed where the potentials put them, and those tagged 2 moved as one body. The undoped stacks' and crystalline oxides' values were calculated beforehand in our DFT code, with the same PAW files. A threshold shift is the vacuum step of a blank, which is the same stack with a layer of HfO₂, less this stack's. The learned potential is poor for open 4f shells, so it melted La in place of Pm, and only the DFT relaxation tells the two apart. There Pm is trivalent, with its 4f electrons held in the core, so their levels are left out of the gap. The blank's layer has as many cations as this one. What HSE06 adds to the blank is taken from a blank with eight. No cell was tested for whether bonds still join the silica to the hafnia.", "check_against_measurements": "At this dose the method failed its check. With La, Al and Y, mean shifts from the blank were 0.37 V off, where predicting no shift gives 0.29, though the three came out in the measured order. From the stack with no layer, which wasn't the check's zero, they were 0.20 V off. The measured values were interpolated or scaled from other doses, and the other elements and quantities are unchecked at this one. No measured shift was compared for Pm.", "limits": "There is no silicon channel, gate metal or fixed charge, and the layer was put at the interface by hand. The potentials have no explicit long-range electrostatics. PET-MAD's energies favour large dipoles more than r²SCAN's do, so it probably exaggerates differences between layers. The slab's free faces can set its gap. The melt's height is fixed by an assumed volume for each oxide, which the added thickness mostly repeats.", "note": "This is one small glass. Its step scatters from glass to glass by 0.6 to 1.2 V, depending on the layer, so only the mean of many is a prediction. A state's shares are as our DFT code divides it among the atoms, and another division would give other shares.", "caution": "Some of these results are doubtful; see the notes after them.", "zero_of_the_shifts": "The blank only adds HfO₂ to HfO₂, which should shift nothing, yet its vacuum step lies 0.41 ± 0.05 V from that of the stack with no layer, for an unknown cause. So the zero of these shifts is unsure by about that much, and those from the blank were mostly more negative than the measured ones.", "threshold_shift_of_all_cells_V": {"mean": -0.833, "standard_error": 0.078, "cells": 128, "mean_from_the_stack_with_no_layer": -0.423}, "r2SCAN": {"vacuum_step_hafnia_less_silica_eV": -1.235, "slab_gap_eV": 4.292, "highest_filled_state_shares": {"O": 0.95, "Si": 0.0, "Hf": 0.05, "Pm": 0.0}, "lowest_empty_state_shares": {"O": 0.54, "Si": 0.03, "Hf": 0.04, "Pm": 0.38}, "threshold_shift_V": -0.521, "largest_force_left_eV_per_angstrom": 0.108, "dopants": {"Pm": {"effective_coordination_number": 5.4, "oxygen_bond_angstrom": 2.375, "share_of_its_oxygens_on_Si": 0.5, "share_of_its_oxygens_on_Hf": 0.52}}, "Si_O_Si_bridges": 38, "oxygens_on_one_Si": 20, "O_O_bonds": 0}, "structure_from_the_learned_potentials": {"cell_angstrom": [10.5, 10.5, 31.0], "elements": "O O O O O O O O O Si O O Si Si O Si Si Si O O O O O O O Si O O O O O Si O O O O O O O O O O Si Si Si O Si O O O Si O O O Si Si O O Si Si Si O Si O Si Si O O Si O Si Si O Hf O O Hf Hf Hf O O Hf Hf O O O O Hf O O O O Hf Hf Hf Hf Hf O O O O Hf Hf O O O Hf O Hf O O O Hf Hf O O Hf O O Hf O Hf O O O Hf Hf O O O O O O Hf O O O O O O O O O O Pm Pm O Pm O Pm O Pm O O Pm O O Pm O O O Pm O Pm O O O Pm O O O O Pm Pm", "tags": "011011101101010001010010001001110010000111001101111111010001000001001111211122121221111211221111112221122222122211212222221212211111221222121111111111111111111111111111111111", "positions_angstrom": [[2.528, 2.356, 7.857], [3.891, 9.026, 9.545], [9.552, 0.488, 10.506], [9.384, 2.866, 5.584], [4.092, 3.066, 18.771], [2.474, 1.95, 14.964], [1.486, 8.826, 16.257], [5.701, 1.542, 8.242], [5.374, 1.766, 10.838], [2.343, 8.571, 9.642], [9.777, 0.232, 5.853], [1.984, 7.844, 11.098], [1.121, 2.605, 8.631], [9.502, 1.505, 11.761], [4.651, 5.591, 5.314], [5.046, 5.304, 8.468], [5.757, 1.38, 6.629], [10.173, 9.754, 9.724], [10.267, 6.33, 7.669], [0.471, 1.245, 12.504], [6.161, 8.542, 7.971], [0.676, 4.146, 8.474], [8.884, 2.419, 15.246], [8.3, 8.687, 6.302], [2.06, 7.514, 8.454], [2.782, 2.344, 6.238], [4.563, 8.089, 20.227], [6.246, 7.569, 5.528], [6.214, 5.723, 7.436], [9.937, 8.38, 10.561], [1.305, 9.82, 9.516], [3.526, 2.616, 13.889], [2.756, 3.814, 5.55], [6.211, 10.37, 6.154], [7.504, 2.955, 9.94], [10.495, 1.789, 7.789], [9.468, 9.701, 8.308], [2.093, 6.323, 6.145], [4.251, 1.66, 6.016], [6.436, 3.082, 16.451], [1.492, 2.125, 10.156], [7.187, 0.298, 15.057], [6.706, 8.83, 6.474], [8.045, 3.649, 6.17], [5.86, 9.906, 15.586], [6.138, 8.724, 10.662], [3.29, 5.213, 6.132], [7.858, 4.526, 12.228], [2.723, 0.231, 11.938], [4.89, 6.626, 9.422], [8.642, 0.866, 15.701], [5.305, 4.001, 9.362], [7.088, 5.18, 14.9], [0.17, 6.169, 11.921], [1.117, 7.121, 7.183], [8.444, 3.965, 10.814], [1.428, 1.684, 5.589], [7.371, 4.934, 5.342], [9.78, 4.975, 8.435], [1.87, 1.555, 11.637], [6.162, 5.963, 5.831], [6.855, 2.518, 6.194], [9.676, 9.382, 6.737], [8.59, 4.231, 7.61], [10.389, 1.69, 6.157], [5.37, 8.213, 9.372], [3.717, 4.89, 7.663], [0.492, 8.458, 6.492], [6.803, 4.64, 16.432], [9.074, 5.156, 9.881], [5.96, 2.519, 9.568], [0.409, 7.744, 11.685], [3.555, 9.085, 25.686], [1.736, 9.91, 21.28], [2.761, 5.82, 19.616], [2.099, 1.299, 20.426], [1.806, 2.685, 25.256], [1.807, 7.934, 25.253], [0.624, 2.593, 19.797], [7.058, 6.644, 25.622], [3.59, 10.312, 22.009], [3.555, 5.27, 24.155], [5.306, 7.933, 25.254], [4.872, 0.906, 19.969], [1.979, 9.65, 19.192], [9.959, 4.231, 19.184], [5.458, 5.504, 16.875], [0.06, 0.02, 24.155], [2.409, 4.86, 16.873], [0.902, 7.136, 18.301], [0.054, 3.835, 25.679], [5.305, 9.4, 23.866], [1.831, 5.757, 21.44], [5.621, 9.788, 20.938], [5.46, 6.382, 21.403], [1.733, 6.821, 16.31], [9.631, 6.062, 18.106], [9.909, 2.905, 21.547], [0.057, 6.646, 25.622], [3.558, 1.395, 25.628], [1.807, 4.149, 23.864], [2.746, 7.788, 19.16], [8.817, 7.41, 21.545], [8.809, 9.404, 23.862], [1.808, 1.422, 23.674], [8.81, 6.675, 23.668], [8.806, 2.683, 25.249], [0.057, 9.087, 25.68], [8.846, 1.165, 21.478], [7.054, 3.833, 25.675], [5.303, 1.421, 23.668], [7.058, 1.394, 25.619], [8.647, 4.31, 20.874], [3.936, 4.928, 18.212], [5.306, 6.672, 23.67], [6.289, 8.432, 16.21], [5.305, 2.684, 25.249], [8.806, 4.152, 23.861], [8.812, 1.424, 23.666], [0.056, 5.269, 24.154], [1.809, 6.671, 23.671], [7.057, 0.017, 24.153], [0.058, 0.119, 22.108], [3.556, 3.836, 25.682], [0.201, 8.398, 13.14], [7.055, 5.269, 24.154], [3.556, 0.018, 24.159], [1.196, 2.086, 17.895], [1.926, 7.824, 21.098], [2.686, 6.813, 14.489], [7.563, 2.665, 20.5], [10.299, 5.674, 21.894], [1.809, 9.398, 23.862], [8.808, 7.936, 25.25], [6.835, 7.937, 21.44], [3.556, 6.644, 25.626], [0.057, 1.394, 25.626], [5.304, 4.15, 23.859], [3.737, 5.376, 22.063], [7.057, 9.085, 25.679], [8.507, 6.231, 19.941], [4.959, 9.363, 14.315], [1.872, 3.81, 20.88], [9.774, 1.014, 19.714], [10.123, 9.622, 18.121], [3.217, 0.975, 18.037], [7.949, 5.121, 17.439], [6.597, 7.609, 18.408], [10.004, 0.048, 15.41], [4.932, 6.905, 15.034], [0.613, 4.498, 13.934], [6.66, 1.624, 18.439], [8.425, 0.683, 17.3], [3.945, 4.18, 14.066], [0.693, 3.294, 15.934], [8.773, 7.823, 17.733], [6.727, 9.752, 19.287], [9.297, 5.802, 13.802], [7.107, 5.278, 21.993], [10.387, 5.859, 16.157], [8.184, 1.345, 12.62], [5.079, 10.348, 11.93], [4.817, 1.686, 13.672], [3.795, 2.48, 21.379], [7.126, 0.152, 22.007], [2.638, 2.788, 12.427], [9.764, 8.694, 20.545], [6.862, 2.804, 13.84], [5.107, 0.267, 16.752], [3.591, 7.243, 17.376], [9.716, 3.03, 11.221], [5.484, 5.615, 19.596], [1.43, 9.988, 14.293], [2.242, 5.241, 12.672]]}, "structure_after_r2SCAN": {"cell_angstrom": [10.5, 10.5, 31.0], "elements": "O O O O O O O O O Si O O Si Si O Si Si Si O O O O O O O Si O O O O O Si O O O O O O O O O O Si Si Si O Si O O O Si O O O Si Si O O Si Si Si O Si O Si Si O O Si O Si Si O Hf O O Hf Hf Hf O O Hf Hf O O O O Hf O O O O Hf Hf Hf Hf Hf O O O O Hf Hf O O O Hf O Hf O O O Hf Hf O O Hf O O Hf O Hf O O O Hf Hf O O O O O O Hf O O O O O O O O O O Pm Pm O Pm O Pm O Pm O O Pm O O Pm O O O Pm O Pm O O O Pm O O O O Pm Pm", "tags": "011011101101010001010010001001110010000111001101111111010001000001001111211122121221111211221111112221122222122211212222221212211111221222121111111111111111111111111111111111", "positions_angstrom": [[2.528, 2.356, 7.857], [3.925, 9.086, 9.445], [9.589, 0.379, 10.549], [9.384, 2.866, 5.584], [4.198, 3.101, 18.405], [2.573, 1.982, 14.833], [1.585, 8.876, 15.949], [5.701, 1.542, 8.242], [5.386, 1.774, 10.826], [2.392, 8.603, 9.594], [9.777, 0.232, 5.853], [2.122, 7.872, 11.051], [1.121, 2.605, 8.631], [9.543, 1.501, 11.701], [4.651, 5.591, 5.314], [5.046, 5.304, 8.468], [5.757, 1.38, 6.629], [10.223, 9.702, 9.701], [10.267, 6.33, 7.669], [0.516, 1.322, 12.467], [6.161, 8.542, 7.971], [0.676, 4.146, 8.474], [9.011, 2.549, 15.037], [8.3, 8.687, 6.302], [2.06, 7.514, 8.454], [2.782, 2.344, 6.238], [4.714, 8.127, 19.784], [6.246, 7.569, 5.528], [6.214, 5.723, 7.436], [10.06, 8.284, 10.472], [1.346, 9.845, 9.464], [3.653, 2.625, 13.768], [2.756, 3.814, 5.55], [6.211, 10.37, 6.154], [7.506, 2.929, 9.818], [10.495, 1.789, 7.789], [9.468, 9.701, 8.308], [2.093, 6.323, 6.145], [4.251, 1.66, 6.016], [6.566, 3.182, 16.206], [1.528, 2.096, 10.122], [7.282, 0.421, 14.906], [6.706, 8.83, 6.474], [8.045, 3.649, 6.17], [5.962, 9.987, 15.373], [6.077, 8.68, 10.722], [3.29, 5.213, 6.132], [7.906, 4.404, 12.139], [2.735, 0.227, 11.938], [4.881, 6.639, 9.399], [8.749, 1.007, 15.52], [5.29, 4.012, 9.384], [7.199, 5.224, 14.591], [0.348, 6.171, 11.871], [1.117, 7.121, 7.183], [8.455, 3.894, 10.708], [1.428, 1.684, 5.589], [7.371, 4.934, 5.342], [9.78, 4.975, 8.435], [1.92, 1.575, 11.599], [6.162, 5.963, 5.831], [6.855, 2.518, 6.194], [9.676, 9.382, 6.737], [8.59, 4.231, 7.61], [10.389, 1.69, 6.157], [5.375, 8.222, 9.373], [3.717, 4.89, 7.663], [0.492, 8.458, 6.492], [6.905, 4.75, 16.133], [9.064, 5.162, 9.868], [5.949, 2.518, 9.551], [0.555, 7.743, 11.636], [3.678, 9.155, 25.237], [1.815, 9.943, 20.836], [2.908, 5.882, 19.188], [2.205, 1.333, 20.004], [1.929, 2.754, 24.806], [1.93, 8.004, 24.804], [0.734, 2.651, 19.39], [7.181, 6.714, 25.173], [3.688, 10.37, 21.568], [3.678, 5.34, 23.706], [5.429, 8.003, 24.805], [4.966, 0.971, 19.573], [2.109, 9.716, 18.734], [10.1, 4.302, 18.728], [5.54, 5.591, 16.506], [0.182, 0.09, 23.706], [2.472, 4.895, 16.532], [1.05, 7.175, 17.915], [0.177, 3.905, 25.23], [5.428, 9.47, 23.417], [1.967, 5.808, 20.991], [5.741, 9.831, 20.51], [5.581, 6.433, 20.96], [1.84, 6.874, 15.911], [9.769, 6.185, 17.71], [9.98, 2.986, 21.104], [0.18, 6.716, 25.173], [3.68, 1.465, 25.179], [1.93, 4.219, 23.415], [2.889, 7.859, 18.715], [8.982, 7.47, 21.124], [8.931, 9.474, 23.413], [1.931, 1.492, 23.225], [8.932, 6.745, 23.219], [8.929, 2.752, 24.799], [0.18, 9.157, 25.231], [8.968, 1.224, 21.026], [7.176, 3.903, 25.226], [5.426, 1.491, 23.219], [7.18, 1.464, 25.17], [8.729, 4.366, 20.373], [4.051, 4.957, 17.816], [5.429, 6.742, 23.221], [6.361, 8.522, 16.019], [5.427, 2.753, 24.8], [8.928, 4.222, 23.412], [8.935, 1.494, 23.217], [0.178, 5.339, 23.704], [1.932, 6.741, 23.221], [7.179, 0.087, 23.704], [0.173, 0.194, 21.691], [3.679, 3.906, 25.232], [0.341, 8.485, 13.03], [7.178, 5.339, 23.704], [3.679, 0.088, 23.71], [1.297, 2.075, 17.529], [2.103, 7.88, 20.653], [2.857, 6.8, 14.142], [7.692, 2.695, 19.958], [10.431, 5.744, 21.444], [1.932, 9.468, 23.413], [8.93, 8.006, 24.801], [6.981, 7.978, 20.976], [3.679, 6.714, 25.176], [0.179, 1.464, 25.176], [5.427, 4.22, 23.41], [3.869, 5.417, 21.622], [7.18, 9.155, 25.23], [8.636, 6.324, 19.524], [5.132, 9.399, 14.066], [2.015, 3.844, 20.46], [9.99, 0.999, 19.34], [10.282, 9.73, 17.714], [3.295, 1.053, 17.731], [8.004, 5.328, 17.135], [6.806, 7.643, 18.095], [10.089, 0.14, 15.264], [5.043, 7.027, 14.796], [0.758, 4.33, 13.677], [6.671, 1.655, 18.068], [8.551, 0.834, 17.116], [4.103, 4.178, 13.9], [0.822, 3.36, 15.714], [8.936, 7.964, 17.402], [6.813, 9.819, 18.869], [9.433, 5.566, 13.573], [7.231, 5.317, 21.544], [10.477, 5.88, 15.764], [8.221, 1.413, 12.548], [5.046, 10.381, 11.874], [4.933, 1.672, 13.572], [3.85, 2.449, 20.966], [7.251, 0.211, 21.565], [2.767, 2.791, 12.303], [9.99, 8.736, 20.156], [6.917, 2.838, 13.728], [5.149, 0.364, 16.481], [3.69, 7.284, 16.915], [9.752, 2.966, 11.016], [5.636, 5.666, 19.166], [1.426, 10.116, 14.101], [2.386, 5.179, 12.544]]}, "notes_on_the_results": {"known_limit": "Where our DFT code holds a lanthanide's 4f shell in the core, it uses pslibrary's PAW files with an added f projector. That projector was set by agreement with VASP, so a repeat in VASP isn't wholly independent. "}, "run_times": ["melt and quench of 2 cells with the learned potential PET-MAD, 64 runs (174 atoms): 4,081 to 6,000 s each on 4 vCPUs (AMD EPYC).", "r²SCAN relaxation in our DFT code, 128 runs (174 atoms): 169 to 997 s each on 16 vCPUs (AMD EPYC, Intel Xeon).", "HSE06 single point in our DFT code, 4 runs (174 atoms): 548 to 1,548 s each on 16 vCPUs (AMD EPYC, Intel Xeon)."]}